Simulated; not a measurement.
{"material": "amorphous P₀.₈Y₀.₂O₂.₃ on GaN", "family": "amorphous insulators on GaN and silicon carbide", "design": {"channel": "GaN", "host": "P", "guest": "Y", "share": 0.2, "nitrogen": 0}, "what": "one periodic stack of amorphous P₀.₈Y₀.₂O₂.₃ and GaN(0001), with two interfaces", "formula": "Ga120Y7H18N120O87P27", "method": "Quenched from the melt with the learned potential PET-MAD, and partly relaxed in r²SCAN with the channel's inner planes held. The barriers use this stack's line-up, HSE06 edges for the channel, and dielectric-dependent PBE0 edges for the vibrating glass. The channel is two mirrored halves, whose backs are capped with hydrogen and face each other across a gap.", "check_against_measurements": {"summary": "Barriers for holes were compared with 18 photoemission values from three groups, mostly of simple oxides on GaN. A change of insulator within one group's values was 0.63 eV off, against 1.03 eV for predicting no change, but among the metal oxides alone it was hardly better than predicting no change. Barriers for electrons failed the same check (1.6 eV off, no better than no change), and oxynitrides, the interface's own dipole and the other properties are unchecked.", "properties": {"barrier for holes": {"bar": "missed, with an error in a change of 0.63 eV, where 0.5 was allowed and predicting no change gives 1.03", "least_change_taken_as_resolved": "0.65 eV"}}, "failed": {"barrier for electrons": "an error in a change of 1.63 eV, against a bar of 0.50 and 1.60 for predicting no change"}}, "known_limit": "Against 12 measured cases on GaN and SiC, ten of this method's conduction edges were within about 0.8 eV, as often high as low. MgO's was about 3 eV too low, and that of an oxide of Al and Ti 1.5 eV too high. So a change in the barrier for electrons between insulators was no better than predicting none.", "caveats": ["By our own rule, a cell is partly crystallised if its cations' strongest Bragg peak is over half a perfect crystal's. Glassy ones have 0.15 to 0.4 of it, and some lie between.", "The hybrid's gaps of these glasses can miss those of real films by about 2 eV either way. Silica's is 9.9 eV against a measured 8.9 (Afanas'ev and Stesmans, 2000), and MgO's barriers on GaN are 2.3 eV for holes and 0.1 for electrons, against a measured 1.2 and 2.8 (Supardan and colleagues, 2019)."], "quench_ps": 13.8, "partly_crystallised": false, "strongest_bragg_peak_of_the_cations": 0.245, "barriers_ev": {"electrons": 4.689, "holes": 1.431}, "r2scan_gap_at_one_k_point_ev": 1.091, "largest_force_left_ev_angstrom": 0.129, "structure_from_learned_potential": {"lattice_angstrom": [[9.567, 5.524, 0.0], [-9.567, 5.524, 0.0], [0.0, 0.0, 49.803]], "sites_fractional": [["Ga", 0.9976, 0.4962, 0.5632], ["Ga", 0.1587, 0.8277, 0.5621], ["Ga", 0.0027, 0.9975, 0.5611], ["Ga", 0.1569, 0.3255, 0.5617], ["Ga", 0.3386, 0.6696, 0.5646], ["Ga", 0.3368, 0.1729, 0.5638], ["Ga", 0.5054, 0.508, 0.565], ["Ga", 0.6711, 0.8346, 0.5632], ["Ga", 0.4993, 0.0003, 0.5621], ["Ga", 0.6684, 0.3341, 0.5599], ["Ga", 0.8291, 0.6677, 0.5632], ["Ga", 0.8312, 0.1673, 0.563], ["N", 0.168, 0.6642, 0.5517], ["N", 0.3289, 0.9995, 0.5519], ["N", 0.1693, 0.1665, 0.55], ["N", 0.3299, 0.4966, 0.5526], ["N", 0.5029, 0.8351, 0.5508], ["N", 0.5015, 0.3388, 0.5508], ["N", 0.6656, 0.6684, 0.5488], ["N", 0.8374, 0.0042, 0.5509], ["N", 0.6654, 0.1642, 0.5484], ["N", 0.8362, 0.5039, 0.5506], ["N", 0.9956, 0.8297, 0.5487], ["N", 0.9948, 0.3318, 0.5487], ["Ga", 0.167, 0.6658, 0.5116], ["Ga", 0.3327, 0.0003, 0.5115], ["Ga", 0.1673, 0.1668, 0.5108], ["Ga", 0.3337, 0.4999, 0.5121], ["Ga", 0.5008, 0.8334, 0.5114], ["Ga", 0.4999, 0.3349, 0.5113], ["Ga", 0.6666, 0.6667, 0.5108], ["Ga", 0.8335, 0.0006, 0.5113], ["Ga", 0.6671, 0.166, 0.5102], ["Ga", 0.8346, 0.5016, 0.5111], ["Ga", 0.9986, 0.8322, 0.5103], ["Ga", 0.9987, 0.3329, 0.5104], ["N", 0.0, 0.5, 0.4984], ["N", 0.1667, 0.8333, 0.4984], ["N", 0.0, 0.0, 0.4984], ["N", 0.1667, 0.3333, 0.4984], ["N", 0.3333, 0.6667, 0.4984], ["N", 0.3333, 0.1667, 0.4984], ["N", 0.5, 0.5, 0.4984], ["N", 0.6667, 0.8333, 0.4984], ["N", 0.5, 0.0, 0.4984], ["N", 0.6667, 0.3333, 0.4984], ["N", 0.8333, 0.6667, 0.4984], ["N", 0.8333, 0.1667, 0.4984], ["Ga", 0.0, 0.5, 0.4591], ["Ga", 0.1667, 0.8333, 0.4591], ["Ga", 0.0, 0.0, 0.4591], ["Ga", 0.1667, 0.3333, 0.4591], ["Ga", 0.3333, 0.6667, 0.4591], ["Ga", 0.3333, 0.1667, 0.4591], ["Ga", 0.5, 0.5, 0.4591], ["Ga", 0.6667, 0.8333, 0.4591], ["Ga", 0.5, 0.0, 0.4591], ["Ga", 0.6667, 0.3333, 0.4591], ["Ga", 0.8333, 0.6667, 0.4591], ["Ga", 0.8333, 0.1667, 0.4591], ["N", 0.1667, 0.6667, 0.4462], ["N", 0.3333, 1.0, 0.4462], ["N", 0.1667, 0.1667, 0.4462], ["N", 0.3333, 0.5, 0.4462], ["N", 0.5, 0.8333, 0.4462], ["N", 0.5, 0.3333, 0.4462], ["N", 0.6667, 0.6667, 0.4462], ["N", 0.8333, 1.0, 0.4462], ["N", 0.6667, 0.1667, 0.4462], ["N", 0.8333, 0.5, 0.4462], ["N", 0.0, 0.8333, 0.4462], ["N", 1.0, 0.3333, 0.4462], ["Ga", 0.1667, 0.6667, 0.4069], ["Ga", 0.3333, 1.0, 0.4069], ["Ga", 0.1667, 0.1667, 0.4069], ["Ga", 0.3333, 0.5, 0.4069], ["Ga", 0.5, 0.8333, 0.4069], ["Ga", 0.5, 0.3333, 0.4069], ["Ga", 0.6667, 0.6667, 0.4069], ["Ga", 0.8333, 1.0, 0.4069], ["Ga", 0.6667, 0.1667, 0.4069], ["Ga", 0.8333, 0.5, 0.4069], ["Ga", 0.0, 0.8333, 0.4069], ["Ga", 1.0, 0.3333, 0.4069], ["N", 0.0, 0.5, 0.3941], ["N", 0.1667, 0.8333, 0.3941], ["N", 0.0, 0.0, 0.3941], ["N", 0.1667, 0.3333, 0.3941], ["N", 0.3333, 0.6667, 0.3941], ["N", 0.3333, 0.1667, 0.3941], ["N", 0.5, 0.5, 0.3941], ["N", 0.6667, 0.8333, 0.3941], ["N", 0.5, 0.0, 0.3941], ["N", 0.6667, 0.3333, 0.3941], ["N", 0.8333, 0.6667, 0.3941], ["N", 0.8333, 0.1667, 0.3941], ["Ga", 0.0, 0.5, 0.3548], ["Ga", 0.1667, 0.8333, 0.3548], ["Ga", 0.0, 0.0, 0.3548], ["Ga", 0.1667, 0.3333, 0.3548], ["Ga", 0.3333, 0.6667, 0.3548], ["Ga", 0.3333, 0.1667, 0.3548], ["Ga", 0.5, 0.5, 0.3548], ["Ga", 0.6667, 0.8333, 0.3548], ["Ga", 0.5, 0.0, 0.3548], ["Ga", 0.6667, 0.3333, 0.3548], ["Ga", 0.8333, 0.6667, 0.3548], ["Ga", 0.8333, 0.1667, 0.3548], ["N", 0.1667, 0.6667, 0.3419], ["N", 0.3333, 1.0, 0.3419], ["N", 0.1667, 0.1667, 0.3419], ["N", 0.3333, 0.5, 0.3419], ["N", 0.5, 0.8333, 0.3419], ["N", 0.5, 0.3333, 0.3419], ["N", 0.6667, 0.6667, 0.3419], ["N", 0.8333, 1.0, 0.3419], ["N", 0.6667, 0.1667, 0.3419], ["N", 0.8333, 0.5, 0.3419], ["N", 0.0, 0.8333, 0.3419], ["N", 1.0, 0.3333, 0.3419], ["H", 0.3333, 1.0, 0.3214], ["H", 0.1667, 0.1667, 0.3214], ["H", 0.3333, 0.5, 0.3214], ["H", 0.5, 0.8333, 0.3214], ["H", 0.6667, 0.6667, 0.3214], ["H", 0.6667, 0.1667, 0.3214], ["H", 0.8333, 0.5, 0.3214], ["H", 0.0, 0.8333, 0.3214], ["H", 1.0, 0.3333, 0.3214], ["Ga", 0.0038, 0.4979, 0.0018], ["Ga", 0.1689, 0.8327, 0.0006], ["Ga", 0.0007, 0.9976, 0.0011], ["Ga", 0.1726, 0.3361, 0.9998], ["Ga", 0.3371, 0.6666, 0.0014], ["Ga", 0.3341, 0.1582, 0.9974], ["Ga", 0.4981, 0.4992, 0.9985], ["Ga", 0.6693, 0.8342, 0.0001], ["Ga", 0.5036, 0.9991, 0.0019], ["Ga", 0.6729, 0.3345, 0.999], ["Ga", 0.8396, 0.6646, 0.999], ["Ga", 0.8337, 0.1642, 0.0002], ["N", 0.1692, 0.666, 0.013], ["N", 0.3363, 0.9982, 0.0134], ["N", 0.1714, 0.1667, 0.0114], ["N", 0.3363, 0.4999, 0.0143], ["N", 0.5022, 0.8315, 0.014], ["N", 0.5009, 0.3306, 0.0099], ["N", 0.6703, 0.665, 0.0107], ["N", 0.8358, 0.9995, 0.0136], ["N", 0.6695, 0.1696, 0.0133], ["N", 0.8356, 0.4988, 0.0138], ["N", 0.0012, 0.8299, 0.0133], ["N", 0.0022, 0.3293, 0.0125], ["Ga", 0.1673, 0.667, 0.0523], ["Ga", 0.3338, 0.0002, 0.0522], ["Ga", 0.168, 0.167, 0.0514], ["Ga", 0.3339, 0.5, 0.0525], ["Ga", 0.5003, 0.8329, 0.0526], ["Ga", 0.5, 0.3327, 0.0508], ["Ga", 0.6672, 0.6664, 0.0512], ["Ga", 0.8336, 1.0, 0.0523], ["Ga", 0.6674, 0.1678, 0.0522], ["Ga", 0.8331, 0.4999, 0.0523], ["Ga", 0.9998, 0.8322, 0.0522], ["Ga", 0.0003, 0.3322, 0.052], ["N", 0.0, 0.5, 0.065], ["N", 0.1667, 0.8333, 0.065], ["N", 0.0, 0.0, 0.065], ["N", 0.1667, 0.3333, 0.065], ["N", 0.3333, 0.6667, 0.065], ["N", 0.3333, 0.1667, 0.065], ["N", 0.5, 0.5, 0.065], ["N", 0.6667, 0.8333, 0.065], ["N", 0.5, 0.0, 0.065], ["N", 0.6667, 0.3333, 0.065], ["N", 0.8333, 0.6667, 0.065], ["N", 0.8333, 0.1667, 0.065], ["Ga", 0.0, 0.5, 0.1043], ["Ga", 0.1667, 0.8333, 0.1043], ["Ga", 0.0, 0.0, 0.1043], ["Ga", 0.1667, 0.3333, 0.1043], ["Ga", 0.3333, 0.6667, 0.1043], ["Ga", 0.3333, 0.1667, 0.1043], ["Ga", 0.5, 0.5, 0.1043], ["Ga", 0.6667, 0.8333, 0.1043], ["Ga", 0.5, 0.0, 0.1043], ["Ga", 0.6667, 0.3333, 0.1043], ["Ga", 0.8333, 0.6667, 0.1043], ["Ga", 0.8333, 0.1667, 0.1043], ["N", 0.1667, 0.6667, 0.1172], ["N", 0.3333, 1.0, 0.1172], ["N", 0.1667, 0.1667, 0.1172], ["N", 0.3333, 0.5, 0.1172], ["N", 0.5, 0.8333, 0.1172], ["N", 0.5, 0.3333, 0.1172], ["N", 0.6667, 0.6667, 0.1172], ["N", 0.8333, 1.0, 0.1172], ["N", 0.6667, 0.1667, 0.1172], ["N", 0.8333, 0.5, 0.1172], ["N", 0.0, 0.8333, 0.1172], ["N", 1.0, 0.3333, 0.1172], ["Ga", 0.1667, 0.6667, 0.1564], ["Ga", 0.3333, 1.0, 0.1564], ["Ga", 0.1667, 0.1667, 0.1564], ["Ga", 0.3333, 0.5, 0.1564], ["Ga", 0.5, 0.8333, 0.1564], ["Ga", 0.5, 0.3333, 0.1564], ["Ga", 0.6667, 0.6667, 0.1564], ["Ga", 0.8333, 1.0, 0.1564], ["Ga", 0.6667, 0.1667, 0.1564], ["Ga", 0.8333, 0.5, 0.1564], ["Ga", 0.0, 0.8333, 0.1564], ["Ga", 1.0, 0.3333, 0.1564], ["N", 0.0, 0.5, 0.1693], ["N", 0.1667, 0.8333, 0.1693], ["N", 0.0, 0.0, 0.1693], ["N", 0.1667, 0.3333, 0.1693], ["N", 0.3333, 0.6667, 0.1693], ["N", 0.3333, 0.1667, 0.1693], ["N", 0.5, 0.5, 0.1693], ["N", 0.6667, 0.8333, 0.1693], ["N", 0.5, 0.0, 0.1693], ["N", 0.6667, 0.3333, 0.1693], ["N", 0.8333, 0.6667, 0.1693], ["N", 0.8333, 0.1667, 0.1693], ["Ga", 0.0, 0.5, 0.2086], ["Ga", 0.1667, 0.8333, 0.2086], ["Ga", 0.0, 0.0, 0.2086], ["Ga", 0.1667, 0.3333, 0.2086], ["Ga", 0.3333, 0.6667, 0.2086], ["Ga", 0.3333, 0.1667, 0.2086], ["Ga", 0.5, 0.5, 0.2086], ["Ga", 0.6667, 0.8333, 0.2086], ["Ga", 0.5, 0.0, 0.2086], ["Ga", 0.6667, 0.3333, 0.2086], ["Ga", 0.8333, 0.6667, 0.2086], ["Ga", 0.8333, 0.1667, 0.2086], ["N", 0.1667, 0.6667, 0.2214], ["N", 0.3333, 1.0, 0.2214], ["N", 0.1667, 0.1667, 0.2214], ["N", 0.3333, 0.5, 0.2214], ["N", 0.5, 0.8333, 0.2214], ["N", 0.5, 0.3333, 0.2214], ["N", 0.6667, 0.6667, 0.2214], ["N", 0.8333, 1.0, 0.2214], ["N", 0.6667, 0.1667, 0.2214], ["N", 0.8333, 0.5, 0.2214], ["N", 0.0, 0.8333, 0.2214], ["N", 1.0, 0.3333, 0.2214], ["H", 0.3333, 1.0, 0.2419], ["H", 0.1667, 0.1667, 0.2419], ["H", 0.3333, 0.5, 0.2419], ["H", 0.5, 0.8333, 0.2419], ["H", 0.6667, 0.6667, 0.2419], ["H", 0.6667, 0.1667, 0.2419], ["H", 0.8333, 0.5, 0.2419], ["H", 0.0, 0.8333, 0.2419], ["H", 1.0, 0.3333, 0.2419], ["Y", 0.9363, 0.046, 0.6367], ["O", 0.7838, 0.9198, 0.705], ["O", 0.3459, 0.9473, 0.9253], ["O", 0.3, 0.4318, 0.6856], ["Y", 0.672, 0.6967, 0.7019], ["O", 0.0851, 0.4524, 0.7776], ["O", 0.0166, 0.3957, 0.8977], ["O", 0.5342, 0.9993, 0.9656], ["O", 0.5396, 0.421, 0.8139], ["O", 0.661, 0.8539, 0.8575], ["O", 0.4021, 0.7574, 0.8727], ["P", 0.6528, 0.1668, 0.6082], ["O", 0.1791, 0.6946, 0.7942], ["O", 0.3412, 0.6427, 0.7684], ["P", 0.2566, 0.9711, 0.9447], ["O", 0.6503, 0.9915, 0.9237], ["P", 0.5791, 0.2919, 0.6493], ["O", 0.7109, 0.8336, 0.5991], ["P", 0.295, 0.1561, 0.6272], ["O", 0.185, 0.8442, 0.964], ["O", 0.7741, 0.1404, 0.6013], ["O", 0.9817, 0.1204, 0.679], ["O", 0.1396, 0.6504, 0.9115], ["P", 0.3361, 0.5921, 0.679], ["O", 0.9733, 0.3791, 0.8481], ["P", 0.5305, 0.7361, 0.8707], ["O", 0.9667, 0.7888, 0.8391], ["O", 0.2704, 0.2379, 0.7157], ["O", 0.4862, 0.5292, 0.7779], ["O", 0.4846, 0.5945, 0.8568], ["P", 0.0506, 0.3664, 0.6131], ["O", 0.0196, 0.4182, 0.73], ["P", 0.022, 0.9376, 0.8478], ["O", 0.6156, 0.3042, 0.6799], ["O", 0.1397, 0.9769, 0.9273], ["P", 0.6136, 0.5117, 0.7907], ["O", 0.4702, 0.6905, 0.6921], ["O", 0.7962, 0.6629, 0.5995], ["O", 0.9067, 0.5227, 0.7601], ["P", 0.2156, 0.5828, 0.7905], ["O", 0.1533, 0.3295, 0.8641], ["O", 0.3729, 0.617, 0.6473], ["O", 0.7381, 0.4025, 0.7222], ["P", 0.6659, 0.002, 0.9538], ["O", 0.7502, 0.9951, 0.6593], ["O", 0.5159, 0.4637, 0.7092], ["Y", 0.3408, 0.4127, 0.8367], ["O", 0.9078, 0.5285, 0.8245], ["O", 0.1348, 0.9576, 0.7908], ["O", 0.2418, 0.9958, 0.6213], ["P", 0.3604, 0.3871, 0.712], ["O", 0.2426, 0.2186, 0.8069], ["P", 0.8592, 0.4961, 0.9536], ["O", 0.3414, 0.6488, 0.9643], ["O", 0.2633, 0.5285, 0.813], ["Y", 0.7929, 0.9462, 0.8959], ["O", 0.5148, 0.0408, 0.599], ["Y", 0.0162, 0.3443, 0.6886], ["O", 0.8594, 0.6293, 0.9622], ["P", 0.078, 0.8915, 0.6151], ["O", 0.4618, 0.5038, 0.9622], ["O", 0.2116, 0.4779, 0.6125], ["O", 0.6672, 0.8691, 0.964], ["O", 0.0346, 0.984, 0.5976], ["Y", 0.3837, 0.7638, 0.9162], ["O", 0.9582, 0.5609, 0.8746], ["P", 0.7706, 0.5078, 0.746], ["O", 0.3261, 0.5299, 0.9226], ["O", 0.7639, 0.5732, 0.6845], ["O", 0.183, 0.6759, 0.6339], ["O", 0.0548, 0.2525, 0.595], ["P", 0.1537, 0.0656, 0.8113], ["O", 0.1983, 0.5799, 0.6845], ["P", 0.9916, 0.9661, 0.935], ["O", 0.6262, 0.4215, 0.635], ["O", 0.5378, 0.5726, 0.6], ["O", 0.6786, 0.303, 0.5956], ["O", 0.8753, 0.8341, 0.9227], ["O", 0.7995, 0.1342, 0.9637], ["O", 0.8377, 0.2639, 0.7664], ["O", 0.991, 0.9609, 0.9658], ["P", 0.0073, 0.5318, 0.9021], ["O", 0.7291, 0.3508, 0.8582], ["P", 0.2831, 0.6366, 0.6247], ["O", 0.9863, 0.0892, 0.9236], ["P", 0.01, 0.3035, 0.8715], ["O", 0.3782, 0.717, 0.6008], ["O", 0.3323, 0.4722, 0.7368], ["P", 0.3309, 0.5096, 0.9521], ["O", 0.7499, 0.6444, 0.7934], ["O", 0.1988, 0.3801, 0.9636], ["O", 0.4144, 0.19, 0.6485], ["O", 0.0861, 0.7842, 0.5972], ["P", 0.4398, 0.5956, 0.755], ["P", 0.8727, 0.4457, 0.8502], ["O", 0.9846, 0.9651, 0.8742], ["O", 0.9984, 0.0205, 0.8228], ["P", 0.6806, 0.6883, 0.6125], ["Y", 0.9844, 0.7143, 0.8003], ["O", 0.8056, 0.1627, 0.6993], ["O", 0.9776, 0.4362, 0.5992], ["O", 0.1838, 0.1773, 0.6386], ["O", 0.8932, 0.1605, 0.8755], ["O", 0.8782, 0.4933, 0.9218], ["O", 0.7201, 0.367, 0.9616], ["O", 0.3569, 0.2285, 0.6003], ["O", 0.687, 0.7063, 0.6419], ["O", 0.8779, 0.4279, 0.6794], ["O", 0.9859, 0.4907, 0.9647], ["O", 0.997, 0.3044, 0.6402], ["P", 0.7597, 0.44, 0.6903], ["P", 0.9554, 0.3939, 0.7573], ["O", 0.7942, 0.6456, 0.7372], ["O", 0.3292, 0.1097, 0.9612], ["O", 0.9952, 0.8641, 0.64], ["O", 0.5625, 0.7089, 0.7416], ["O", 0.5727, 0.7399, 0.9008], ["P", 0.8201, 0.0448, 0.6872], ["O", 0.1891, 0.0225, 0.8406], ["O", 0.637, 0.19, 0.639], ["O", 0.6429, 0.4291, 0.7661]]}, "structure_after_r2scan": {"lattice_angstrom": [[9.567, 5.524, 0.0], [-9.567, 5.524, 0.0], [0.0, 0.0, 49.803]], "sites_fractional": [["Ga", 0.9964, 0.4965, 0.563], ["Ga", 0.156, 0.8276, 0.5631], ["Ga", 0.0019, 0.9987, 0.5614], ["Ga", 0.1572, 0.327, 0.5622], ["Ga", 0.3371, 0.6716, 0.5646], ["Ga", 0.3362, 0.1727, 0.5639], ["Ga", 0.5031, 0.5075, 0.565], ["Ga", 0.6687, 0.8333, 0.5637], ["Ga", 0.4987, 0.0004, 0.5631], ["Ga", 0.6674, 0.3342, 0.5604], ["Ga", 0.8269, 0.6675, 0.5641], ["Ga", 0.8296, 0.1662, 0.563], ["N", 0.166, 0.6654, 0.5517], ["N", 0.328, 0.9987, 0.5524], ["N", 0.169, 0.1679, 0.5502], ["N", 0.3285, 0.4984, 0.5526], ["N", 0.5023, 0.8361, 0.5508], ["N", 0.501, 0.3388, 0.5508], ["N", 0.6642, 0.668, 0.5489], ["N", 0.8358, 0.0031, 0.5511], ["N", 0.6642, 0.164, 0.5486], ["N", 0.835, 0.5044, 0.5508], ["N", 0.9937, 0.83, 0.5491], ["N", 0.9939, 0.3311, 0.549], ["Ga", 0.1668, 0.6663, 0.5117], ["Ga", 0.3326, 0.9999, 0.5119], ["Ga", 0.1674, 0.1671, 0.511], ["Ga", 0.3334, 0.5002, 0.5122], ["Ga", 0.501, 0.8338, 0.5115], ["Ga", 0.5, 0.335, 0.5114], ["Ga", 0.6666, 0.6668, 0.5109], ["Ga", 0.8332, 0.0003, 0.5115], ["Ga", 0.6667, 0.1659, 0.5104], ["Ga", 0.8344, 0.5019, 0.5114], ["Ga", 0.9983, 0.8321, 0.5107], ["Ga", 0.9987, 0.3328, 0.5106], ["N", 0.0, 0.5, 0.4984], ["N", 0.1667, 0.8333, 0.4984], ["N", 0.0, 0.0, 0.4984], ["N", 0.1667, 0.3333, 0.4984], ["N", 0.3333, 0.6667, 0.4984], ["N", 0.3333, 0.1667, 0.4984], ["N", 0.5, 0.5, 0.4984], ["N", 0.6667, 0.8333, 0.4984], ["N", 0.5, 0.0, 0.4984], ["N", 0.6667, 0.3333, 0.4984], ["N", 0.8333, 0.6667, 0.4984], ["N", 0.8333, 0.1667, 0.4984], ["Ga", 0.0, 0.5, 0.4591], ["Ga", 0.1667, 0.8333, 0.4591], ["Ga", 0.0, 0.0, 0.4591], ["Ga", 0.1667, 0.3333, 0.4591], ["Ga", 0.3333, 0.6667, 0.4591], ["Ga", 0.3333, 0.1667, 0.4591], ["Ga", 0.5, 0.5, 0.4591], ["Ga", 0.6667, 0.8333, 0.4591], ["Ga", 0.5, 0.0, 0.4591], ["Ga", 0.6667, 0.3333, 0.4591], ["Ga", 0.8333, 0.6667, 0.4591], ["Ga", 0.8333, 0.1667, 0.4591], ["N", 0.1667, 0.6667, 0.4462], ["N", 0.3333, 1.0, 0.4462], ["N", 0.1667, 0.1667, 0.4462], ["N", 0.3333, 0.5, 0.4462], ["N", 0.5, 0.8333, 0.4462], ["N", 0.5, 0.3333, 0.4462], ["N", 0.6667, 0.6667, 0.4462], ["N", 0.8333, 1.0, 0.4462], ["N", 0.6667, 0.1667, 0.4462], ["N", 0.8333, 0.5, 0.4462], ["N", 0.0, 0.8333, 0.4462], ["N", 1.0, 0.3333, 0.4462], ["Ga", 0.1667, 0.6667, 0.4069], ["Ga", 0.3333, 1.0, 0.4069], ["Ga", 0.1667, 0.1667, 0.4069], ["Ga", 0.3333, 0.5, 0.4069], ["Ga", 0.5, 0.8333, 0.4069], ["Ga", 0.5, 0.3333, 0.4069], ["Ga", 0.6667, 0.6667, 0.4069], ["Ga", 0.8333, 1.0, 0.4069], ["Ga", 0.6667, 0.1667, 0.4069], ["Ga", 0.8333, 0.5, 0.4069], ["Ga", 0.0, 0.8333, 0.4069], ["Ga", 1.0, 0.3333, 0.4069], ["N", 0.0, 0.5, 0.3941], ["N", 0.1667, 0.8333, 0.3941], ["N", 0.0, 0.0, 0.3941], ["N", 0.1667, 0.3333, 0.3941], ["N", 0.3333, 0.6667, 0.3941], ["N", 0.3333, 0.1667, 0.3941], ["N", 0.5, 0.5, 0.3941], ["N", 0.6667, 0.8333, 0.3941], ["N", 0.5, 0.0, 0.3941], ["N", 0.6667, 0.3333, 0.3941], ["N", 0.8333, 0.6667, 0.3941], ["N", 0.8333, 0.1667, 0.3941], ["Ga", 0.0, 0.5, 0.3548], ["Ga", 0.1667, 0.8333, 0.3548], ["Ga", 0.0, 0.0, 0.3548], ["Ga", 0.1667, 0.3333, 0.3548], ["Ga", 0.3333, 0.6667, 0.3548], ["Ga", 0.3333, 0.1667, 0.3548], ["Ga", 0.5, 0.5, 0.3548], ["Ga", 0.6667, 0.8333, 0.3548], ["Ga", 0.5, 0.0, 0.3548], ["Ga", 0.6667, 0.3333, 0.3548], ["Ga", 0.8333, 0.6667, 0.3548], ["Ga", 0.8333, 0.1667, 0.3548], ["N", 0.1667, 0.6667, 0.3419], ["N", 0.3333, 1.0, 0.3419], ["N", 0.1667, 0.1667, 0.3419], ["N", 0.3333, 0.5, 0.3419], ["N", 0.5, 0.8333, 0.3419], ["N", 0.5, 0.3333, 0.3419], ["N", 0.6667, 0.6667, 0.3419], ["N", 0.8333, 1.0, 0.3419], ["N", 0.6667, 0.1667, 0.3419], ["N", 0.8333, 0.5, 0.3419], ["N", 0.0, 0.8333, 0.3419], ["N", 1.0, 0.3333, 0.3419], ["H", 0.3333, 1.0, 0.3214], ["H", 0.1667, 0.1667, 0.3214], ["H", 0.3333, 0.5, 0.3214], ["H", 0.5, 0.8333, 0.3214], ["H", 0.6667, 0.6667, 0.3214], ["H", 0.6667, 0.1667, 0.3214], ["H", 0.8333, 0.5, 0.3214], ["H", 0.0, 0.8333, 0.3214], ["H", 1.0, 0.3333, 0.3214], ["Ga", 0.0022, 0.4996, 0.0016], ["Ga", 0.1682, 0.834, 0.001], ["Ga", 0.9991, 0.9975, 0.0007], ["Ga", 0.171, 0.3377, 0.9998], ["Ga", 0.3364, 0.6683, 0.0017], ["Ga", 0.3327, 0.1594, 0.9977], ["Ga", 0.4968, 0.5008, 0.9984], ["Ga", 0.6688, 0.8364, 0.9998], ["Ga", 0.5024, 0.0004, 0.0022], ["Ga", 0.6721, 0.3362, 0.9991], ["Ga", 0.8391, 0.6674, 0.999], ["Ga", 0.8321, 0.1653, 0.0003], ["N", 0.1681, 0.667, 0.0131], ["N", 0.3357, 0.9999, 0.0136], ["N", 0.1692, 0.1673, 0.0111], ["N", 0.3353, 0.501, 0.0144], ["N", 0.5019, 0.833, 0.0142], ["N", 0.4998, 0.3321, 0.0099], ["N", 0.6691, 0.6668, 0.0106], ["N", 0.8352, 0.001, 0.0136], ["N", 0.6686, 0.1713, 0.0135], ["N", 0.8348, 0.5007, 0.0139], ["N", 0.001, 0.8313, 0.0136], ["N", 0.0008, 0.331, 0.0124], ["Ga", 0.167, 0.667, 0.0523], ["Ga", 0.3337, 0.0003, 0.0523], ["Ga", 0.1673, 0.1669, 0.0512], ["Ga", 0.3338, 0.5001, 0.0525], ["Ga", 0.5003, 0.8331, 0.0526], ["Ga", 0.4998, 0.333, 0.0507], ["Ga", 0.6671, 0.6667, 0.051], ["Ga", 0.8334, 0.0001, 0.0522], ["Ga", 0.6673, 0.1681, 0.0522], ["Ga", 0.833, 0.5002, 0.0523], ["Ga", 0.9996, 0.8323, 0.0522], ["Ga", 0.0, 0.3325, 0.0519], ["N", 0.0, 0.5, 0.065], ["N", 0.1667, 0.8333, 0.065], ["N", 0.0, 0.0, 0.065], ["N", 0.1667, 0.3333, 0.065], ["N", 0.3333, 0.6667, 0.065], ["N", 0.3333, 0.1667, 0.065], ["N", 0.5, 0.5, 0.065], ["N", 0.6667, 0.8333, 0.065], ["N", 0.5, 0.0, 0.065], ["N", 0.6667, 0.3333, 0.065], ["N", 0.8333, 0.6667, 0.065], ["N", 0.8333, 0.1667, 0.065], ["Ga", 0.0, 0.5, 0.1043], ["Ga", 0.1667, 0.8333, 0.1043], ["Ga", 0.0, 0.0, 0.1043], ["Ga", 0.1667, 0.3333, 0.1043], ["Ga", 0.3333, 0.6667, 0.1043], ["Ga", 0.3333, 0.1667, 0.1043], ["Ga", 0.5, 0.5, 0.1043], ["Ga", 0.6667, 0.8333, 0.1043], ["Ga", 0.5, 0.0, 0.1043], ["Ga", 0.6667, 0.3333, 0.1043], ["Ga", 0.8333, 0.6667, 0.1043], ["Ga", 0.8333, 0.1667, 0.1043], ["N", 0.1667, 0.6667, 0.1172], ["N", 0.3333, 1.0, 0.1172], ["N", 0.1667, 0.1667, 0.1172], ["N", 0.3333, 0.5, 0.1172], ["N", 0.5, 0.8333, 0.1172], ["N", 0.5, 0.3333, 0.1172], ["N", 0.6667, 0.6667, 0.1172], ["N", 0.8333, 1.0, 0.1172], ["N", 0.6667, 0.1667, 0.1172], ["N", 0.8333, 0.5, 0.1172], ["N", 0.0, 0.8333, 0.1172], ["N", 1.0, 0.3333, 0.1172], ["Ga", 0.1667, 0.6667, 0.1564], ["Ga", 0.3333, 1.0, 0.1564], ["Ga", 0.1667, 0.1667, 0.1564], ["Ga", 0.3333, 0.5, 0.1564], ["Ga", 0.5, 0.8333, 0.1564], ["Ga", 0.5, 0.3333, 0.1564], ["Ga", 0.6667, 0.6667, 0.1564], ["Ga", 0.8333, 1.0, 0.1564], ["Ga", 0.6667, 0.1667, 0.1564], ["Ga", 0.8333, 0.5, 0.1564], ["Ga", 0.0, 0.8333, 0.1564], ["Ga", 1.0, 0.3333, 0.1564], ["N", 0.0, 0.5, 0.1693], ["N", 0.1667, 0.8333, 0.1693], ["N", 0.0, 0.0, 0.1693], ["N", 0.1667, 0.3333, 0.1693], ["N", 0.3333, 0.6667, 0.1693], ["N", 0.3333, 0.1667, 0.1693], ["N", 0.5, 0.5, 0.1693], ["N", 0.6667, 0.8333, 0.1693], ["N", 0.5, 0.0, 0.1693], ["N", 0.6667, 0.3333, 0.1693], ["N", 0.8333, 0.6667, 0.1693], ["N", 0.8333, 0.1667, 0.1693], ["Ga", 0.0, 0.5, 0.2086], ["Ga", 0.1667, 0.8333, 0.2086], ["Ga", 0.0, 0.0, 0.2086], ["Ga", 0.1667, 0.3333, 0.2086], ["Ga", 0.3333, 0.6667, 0.2086], ["Ga", 0.3333, 0.1667, 0.2086], ["Ga", 0.5, 0.5, 0.2086], ["Ga", 0.6667, 0.8333, 0.2086], ["Ga", 0.5, 0.0, 0.2086], ["Ga", 0.6667, 0.3333, 0.2086], ["Ga", 0.8333, 0.6667, 0.2086], ["Ga", 0.8333, 0.1667, 0.2086], ["N", 0.1667, 0.6667, 0.2214], ["N", 0.3333, 1.0, 0.2214], ["N", 0.1667, 0.1667, 0.2214], ["N", 0.3333, 0.5, 0.2214], ["N", 0.5, 0.8333, 0.2214], ["N", 0.5, 0.3333, 0.2214], ["N", 0.6667, 0.6667, 0.2214], ["N", 0.8333, 1.0, 0.2214], ["N", 0.6667, 0.1667, 0.2214], ["N", 0.8333, 0.5, 0.2214], ["N", 0.0, 0.8333, 0.2214], ["N", 1.0, 0.3333, 0.2214], ["H", 0.3333, 1.0, 0.2419], ["H", 0.1667, 0.1667, 0.2419], ["H", 0.3333, 0.5, 0.2419], ["H", 0.5, 0.8333, 0.2419], ["H", 0.6667, 0.6667, 0.2419], ["H", 0.6667, 0.1667, 0.2419], ["H", 0.8333, 0.5, 0.2419], ["H", 0.0, 0.8333, 0.2419], ["H", 1.0, 0.3333, 0.2419], ["Y", 0.9611, 0.0803, 0.6373], ["O", 0.8114, 0.9365, 0.7056], ["O", 0.3372, 0.9514, 0.9254], ["O", 0.3097, 0.46, 0.6839], ["Y", 0.6782, 0.714, 0.7011], ["O", 0.0793, 0.4722, 0.7788], ["O", 0.0138, 0.4079, 0.897], ["O", 0.5274, 0.0004, 0.9658], ["O", 0.5259, 0.4329, 0.8125], ["O", 0.6543, 0.8609, 0.8574], ["O", 0.396, 0.7669, 0.8727], ["P", 0.6629, 0.1713, 0.6086], ["O", 0.176, 0.7187, 0.7928], ["O", 0.3346, 0.6602, 0.7668], ["P", 0.2463, 0.9711, 0.945], ["O", 0.6444, 0.9968, 0.9238], ["P", 0.5881, 0.2942, 0.6495], ["O", 0.6971, 0.8284, 0.5998], ["P", 0.3057, 0.1588, 0.6276], ["O", 0.1796, 0.8448, 0.9645], ["O", 0.7843, 0.1449, 0.6016], ["O", 0.0041, 0.1453, 0.6799], ["O", 0.1327, 0.6592, 0.9125], ["P", 0.3444, 0.6207, 0.6789], ["O", 0.9578, 0.3862, 0.8478], ["P", 0.5232, 0.744, 0.8704], ["O", 0.9635, 0.8099, 0.8389], ["O", 0.268, 0.2614, 0.7139], ["O", 0.4796, 0.549, 0.7771], ["O", 0.4744, 0.6007, 0.8571], ["P", 0.0609, 0.3821, 0.6139], ["O", 0.0163, 0.438, 0.731], ["P", 0.0163, 0.9586, 0.8474], ["O", 0.6225, 0.3114, 0.6801], ["O", 0.1251, 0.9728, 0.9285], ["P", 0.6034, 0.5258, 0.7899], ["O", 0.4799, 0.7173, 0.6917], ["O", 0.7885, 0.6629, 0.6001], ["O", 0.8982, 0.5376, 0.7611], ["P", 0.213, 0.6071, 0.7898], ["O", 0.1423, 0.3394, 0.8625], ["O", 0.3808, 0.6543, 0.6474], ["O", 0.7372, 0.4162, 0.7225], ["P", 0.6598, 0.0049, 0.9538], ["O", 0.7739, 0.0091, 0.6603], ["O", 0.5185, 0.4822, 0.709], ["Y", 0.3295, 0.4274, 0.835], ["O", 0.911, 0.551, 0.8245], ["O", 0.1132, 0.9749, 0.7899], ["O", 0.2383, 0.996, 0.6228], ["P", 0.3629, 0.4102, 0.7107], ["O", 0.2198, 0.2382, 0.8046], ["P", 0.8553, 0.4986, 0.9534], ["O", 0.3391, 0.653, 0.9647], ["O", 0.2648, 0.5583, 0.8126], ["Y", 0.7867, 0.954, 0.8955], ["O", 0.5238, 0.0453, 0.5999], ["Y", 0.0281, 0.365, 0.6908], ["O", 0.8542, 0.6307, 0.9623], ["P", 0.0742, 0.8996, 0.6157], ["O", 0.4575, 0.5067, 0.9623], ["O", 0.2203, 0.495, 0.6146], ["O", 0.6615, 0.8722, 0.964], ["O", 0.0399, 0.9979, 0.5979], ["Y", 0.3774, 0.7697, 0.916], ["O", 0.9552, 0.5745, 0.8747], ["P", 0.7647, 0.5226, 0.746], ["O", 0.3206, 0.5352, 0.9229], ["O", 0.7657, 0.5829, 0.6844], ["O", 0.1738, 0.6845, 0.6339], ["O", 0.0694, 0.2677, 0.5968], ["P", 0.135, 0.0858, 0.8099], ["O", 0.2071, 0.6067, 0.6857], ["P", 0.9749, 0.9584, 0.9356], ["O", 0.6282, 0.4209, 0.6347], ["O", 0.5281, 0.5673, 0.6001], ["O", 0.6881, 0.3066, 0.5958], ["O", 0.8623, 0.8322, 0.9213], ["O", 0.7922, 0.1367, 0.9641], ["O", 0.8343, 0.2809, 0.7674], ["O", 0.9632, 0.9359, 0.9664], ["P", 0.0027, 0.542, 0.9018], ["O", 0.722, 0.375, 0.8573], ["P", 0.2814, 0.6557, 0.6248], ["O", 0.9728, 0.0869, 0.9268], ["P", 1.0, 0.3135, 0.8705], ["O", 0.3704, 0.7336, 0.6002], ["O", 0.3323, 0.494, 0.7351], ["P", 0.3276, 0.5142, 0.9522], ["O", 0.7405, 0.6568, 0.7934], ["O", 0.1959, 0.3847, 0.9638], ["O", 0.4253, 0.1828, 0.6481], ["O", 0.0778, 0.7899, 0.5978], ["P", 0.4372, 0.6169, 0.7539], ["P", 0.8671, 0.4638, 0.8497], ["O", 0.9841, 0.9846, 0.8745], ["O", 0.9829, 0.0387, 0.8233], ["P", 0.6699, 0.6847, 0.613], ["Y", 0.978, 0.7345, 0.7999], ["O", 0.8216, 0.1743, 0.7007], ["O", 0.9858, 0.4468, 0.5993], ["O", 0.2056, 0.195, 0.6395], ["O", 0.8853, 0.1714, 0.8763], ["O", 0.8724, 0.4972, 0.9217], ["O", 0.7173, 0.3691, 0.9618], ["O", 0.367, 0.2252, 0.6003], ["O", 0.6699, 0.6949, 0.6424], ["O", 0.884, 0.4399, 0.6808], ["O", 0.9824, 0.4943, 0.9646], ["O", 0.0049, 0.3211, 0.641], ["P", 0.7639, 0.4517, 0.6907], ["P", 0.9508, 0.412, 0.7583], ["O", 0.7896, 0.6603, 0.7369], ["O", 0.3169, 0.1092, 0.9615], ["O", 0.9904, 0.8765, 0.6403], ["O", 0.5622, 0.729, 0.7409], ["O", 0.5658, 0.7489, 0.9006], ["P", 0.8434, 0.0614, 0.6883], ["O", 0.181, 0.0491, 0.8389], ["O", 0.6539, 0.1975, 0.6395], ["O", 0.6338, 0.4438, 0.7653]]}, "definitions": "The barrier for holes is the channel's valence edge less the insulator's, and that for electrons is the insulator's conduction edge less the channel's. By our own rule, the glass's valence edge passes over one filled level for every 20 anions, which in oxides usually puts it 0.2 to 0.7 eV under the highest, and with nitrogen can put it further. Its conduction edge passes over up to as many empty levels that are spread over fewer than ten atoms.", "run_times": ["r²SCAN and HSE06 on the channel's crystal (4 atoms): 11 s on 16 vCPUs (Intel Xeon).", "melt, quench and vibrations of the glass with PET-MAD, 6 runs (112 atoms): 2,803 to 3,543 s each on 4 vCPUs (AMD EPYC).", "r²SCAN relaxation of the glass in the DFT code, 6 runs (112 atoms): 217 to 678 s each on 16 vCPUs (AMD EPYC).", "levels of the glass in the DFT code, once with HSE06 and twice with dielectric-dependent PBE0, 6 runs (112 atoms): 293 to 518 s each on 16 vCPUs (AMD EPYC, Intel Xeon).", "melt and quench of the insulator on the channel with PET-MAD, 10 runs (289 atoms): 969 to 1,765 s each on 16 vCPUs (AMD EPYC, Intel Xeon).", "r²SCAN relaxation of the stack in the DFT code, 10 runs (379 atoms): 657 to 1,881 s each on 16 vCPUs (Intel Xeon)."]}